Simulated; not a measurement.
{"formula": "C3H6N14O2", "space_group": "P-1", "property": "spin–orbit splittings at the band edges", "method": {"name": "r²SCAN with spin–orbit coupling", "program": "dft", "known_error": "In our tests on 11 semiconductors with no atom heavier than tellurium, r²SCAN's split-off energies were typically 5% under the measured ones (in Carrier and Wei, arXiv:cond-mat/0403409), while its gaps are usually too narrow, and its spin splittings have had only one test against measurement (Sakano et al., arXiv:1205.3005)."}, "notes": ["The bands, and so the gap, were made self-consistent with spin–orbit coupling, with no atom moved.", "The crystal has an inversion, which with time reversal keeps every level twofold, so no band's spins are split.", "Coordinates of k are in the reciprocal axes of the conventional cell.", "The remaining notes are on the crystal's structure and ground state.", "The gap in r²SCAN+rVV10 is typically 20 to 30% too narrow, by our tests."], "structure": {"cell": {"a": 7.453, "b": 8.441, "c": 8.401, "alpha": 85.29, "beta": 87.69, "gamma": 63.61}, "sites": [["C", "2i", -0.0084, 0.277, 0.1378], ["C", "2i", 0.3739, 0.155, 0.612], ["C", "2i", 0.4315, 0.2597, 0.4987], ["H", "2i", 0.0815, 0.7859, 0.4443], ["H", "2i", 0.0831, 0.0181, 0.1071], ["H", "2i", 0.1101, 0.4084, 0.2806], ["H", "2i", 0.2517, 0.0621, 0.21], ["H", "2i", 0.3148, 0.6573, 0.1362], ["H", "2i", 0.3612, 0.756, 0.9702], ["O", "2i", 0.0342, 0.2589, 0.5326], ["O", "2i", 0.2334, 0.835, 0.4155], ["N", "2i", 0.0004, 0.4135, 0.2023], ["N", "2i", 0.1191, 0.1096, 0.1485], ["N", "2i", 0.1615, 0.4335, 0.8419], ["N", "2i", 0.1809, 0.6464, 0.9459], ["N", "2i", 0.1897, 0.0456, 0.7427], ["N", "2i", 0.1924, 0.1567, 0.6219], ["N", "2i", 0.2527, 0.736, 0.0345], ["N", "2i", 0.2728, 0.4681, 0.929], ["N", "2i", 0.323, 0.3723, 0.3798], ["N", "2i", 0.3689, 0.9743, 0.8041], ["N", "2i", 0.3836, 0.6301, 0.6288], ["N", "2i", 0.3859, 0.7423, 0.5076], ["N", "2i", 0.4394, 0.437, 0.305], ["N", "2i", 0.4855, 0.0384, 0.7271]], "relaxed_in": "r²SCAN+rVV10", "starting_structure": "a calculated one from the Materials Cloud three-dimensional crystals database, as copied in the data set Massive Atomic Diversity"}, "values": {"r²SCAN_gap_without_the_coupling_eV": 3.62, "r²SCAN_gap_with_the_coupling_eV": 3.62, "valence_top_at": "Γ", "conduction_bottom_at": "zone-boundary point k = (0, 0.5, 0.5)", "valence_spin_splitting_meV": 0, "valence_spin_splitting_coefficient_α_eV_Å": 0, "conduction_spin_splitting_meV": 0, "conduction_spin_splitting_coefficient_α_eV_Å": 0}, "ground_state": {"method": "r²SCAN+rVV10", "program": "dft", "energy_above_hull_meV_per_atom": 469, "magnetic_order": "none"}, "notes_on_the_results": {"notes": ["Without the coupling, the conduction edge at the zone-boundary point k = (0, 0.5, 0.5) has three levels within 261 meV. With it, the second pair of levels there lies 137 meV higher than the first, and the third 261 meV higher. The closest fit to one threefold level has a split-off energy of 1.5 meV. That doesn't count as a value, since unrelated levels can fit so small an energy by chance.", "Without the coupling, the valence edge isn't a threefold level that lies clear of the other bands, so it gets no split-off energy."]}, "run_times": {"this_property": ["r²SCAN single point, 2 runs (50 atoms): 12 s (3×3×3 k-mesh) and 24 s (96 k-points) on 16 vCPUs (Intel Xeon).", "r²SCAN single point with band energies, 2 runs (50 atoms, 3×3×3 k-mesh): 28 s (bands at 67 k-points) and 68 s (bands at 106 k-points) on 16 vCPUs (Intel Xeon).", "r²SCAN+SOC single point with band energies (50 atoms, 3×3×3 k-mesh, with a search for the band edges over many further k-points): 37 s on 16 vCPUs (Intel Xeon).", "Together these used 45 vCPU-minutes."]}}